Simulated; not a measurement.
{"formula": "Ba6Ag5Ge", "space_group": "Immm", "property": "orbital make-up of the electronic states", "method": {"name": "r²SCAN, with Löwdin's projections of the states", "program": "our DFT code", "known_error": "In our tests on 61 crystals, our DFT code and VASP agreed within 0.05 eV on a centre and 1 point on a share nine times in ten, but another choice of orbitals often changes a share by 10 to 60% of itself, and typically moves a centre by 0.1 eV, or by 0.3 for an early metal's d and 0.7 for a metal's p."}, "notes": ["Our DFT code projects the states on free atoms' orbitals, made orthogonal by Löwdin's method, and our own script averages over energy, so counts and shares are approximate.", "A shell's centre is the mean energy of the middle 80% of its filled states, over all its element's atoms, and its marks are the means around their 10% and 90% points. Its count includes its share of the bonds, so a formally empty shell has one too.", "Energies are from the Fermi level, and states are counted down to −12 eV, or −17 for Ba 5p, Ge 4s and Ge 4p. A shell may have gaps between its marks, so its centre is a mean and needn't be a level. Weight in a distant band can pull a mark far out, and the centre too.", "Densities of states are of both spins, and are converged to about 5%, except beside narrow peaks and in dips. Those at the Fermi level are averaged over about 0.1 eV, so beside a steep edge they take in its tail.", "The rest of the states lies in shells that aren't named, such as most elements' outer s, or in no orbital, as between the atoms. Most metals' empty p shells aren't projected on, so their neighbours' counts and shares take in part of that weight.", "The empty d shell of Ba is projected on for the shares, and not for the counts.", "The d shell of Ba is wide enough to take in part of the neighbours' states, so its weight at the Fermi level can be too high.", "These states are calculated without spin–orbit coupling, which would split Ba 5p."], "structure": {"cell": {"a": 5.736, "b": 8.209, "c": 17.246}, "sites": [["Ba", "4g", 0, 0.2604, 0], ["Ba", "8l", 0, 0.2447, 0.3384], ["Ag", "2b", 0, 0.5, 0.5], ["Ag", "4i", 0, 0, 0.1669], ["Ag", "4j", 0.5, 0, 0.3264], ["Ge", "2c", 0.5, 0.5, 0]], "relaxed_in": "r²SCAN", "starting_structure": "a calculated one from the Alexandria database"}, "values": {"filled_shells": {"Ba 5p": {"electrons_per_atom": 6.0, "centre_eV": -14.3, "lower_mark_eV": -14.6, "upper_mark_eV": -14.0}, "Ag 4d": {"electrons_per_atom": 9.9, "centre_eV": -4.87, "lower_mark_eV": -5.0, "upper_mark_eV": -4.7}, "Ge 4s": {"electrons_per_atom": 1.8, "centre_eV": -7.45, "lower_mark_eV": -7.5, "upper_mark_eV": -6.5}, "Ge 4p": {"electrons_per_atom": 4.1, "centre_eV": -1.09, "lower_mark_eV": -2.9, "upper_mark_eV": -0.5}}, "states_at_the_fermi_level_per_eV_per_atom": 0.78, "mean_states_per_eV_per_atom_in_ranges_from_the_fermi_level": {"−1.5 to 0 eV": 0.48, "−0.3 to 0 eV": 0.63, "0 to 0.3 eV": 0.8, "0 to 1.5 eV": 0.83}, "shares_at_the_fermi_level_percent": {"Ba 5d": 63, "Ge 4p": 5, "Ag 4d": 1, "the rest": 30}, "states_at_the_fermi_level_per_eV_per_atom_of_its_element": {"Ba 5d": 0.99, "Ag 4d": 0.027, "Ge 4s": 0.022, "Ge 4p": 0.5}}, "ground_state": {"method": "r²SCAN", "program": "our DFT code", "energy_above_hull_meV_per_atom": 59, "magnetic_order": "none"}, "notes_on_the_results": {"notes": ["Within 1.5 eV of the Fermi level the density of states, per eV and atom and averaged over about 0.1 eV, is highest (1.23) at +1.10 eV. It stays above half of that from +0.73 to +1.48 eV. Within 1.5 eV of the Fermi level it is lowest (0.18) at the lower end of that range."]}, "run_times": {"this_property": ["Our DFT code, r²SCAN single point with density of states, 2 runs (12 atoms, 7×7×7 k-mesh, 12×12×12 k-mesh for the density of states): 73 s to 1.7 min each on 16 vCPUs (AMD EPYC).", "Of these, the runs added for the analysis of the shells (methods run: r²SCAN) used 27 vCPU-minutes.", "Of these, the runs added for the analysis of the Fermi level (methods run: r²SCAN) used 19 vCPU-minutes.", "A calculation may also rest on runs that weren't added for it."]}}